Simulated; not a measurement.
{"formula": "NaBaAuSnS4", "space_group": "I-4", "property": "Mössbauer parameters", "of": {"nucleus": "197Au"}, "method": {"name": "r²SCAN+rVV10", "program": "dft", "known_error": "Those of linear gold(I) were 11 to 38% too small, and those of square-planar gold(III) up to 1.9 mm/s off, most of all where the measured one is near zero."}, "notes": ["Spin–orbit coupling is left out, which can move the gradients at and beside Au and Sn. In our tests it moved some heavy elements' by next to nothing, and Bi's in Bi₂Se₃ by over half.", "The line was fitted to shifts from −1.47 to +2.45 mm/s, so one outside that range may be further off."], "caution": "The crystal's structure or ground state is in some doubt; see the notes after the results.", "structure": {"cell": {"a": 7.066, "c": 8.054}, "sites": [["Na", "2a", 0, 0, 0], ["Ba", "2c", 0, 0.5, 0.25], ["Au", "2b", 0, 0, 0.5], ["Sn", "2d", 0, 0.5, 0.75], ["S", "8g", 0.1886, 0.2919, 0.5815]], "relaxed_in": "r²SCAN+rVV10", "starting_structure": "a calculated one from the Open Quantum Materials Database"}, "values": {"sites": {"Au": {"isomer_shift_mm_per_s": null, "quadrupole_splitting_mm_per_s": 3.3, "Vzz_1e21_V_per_m2": 31.1, "asymmetry": 0, "Vzz_axis": "along c"}}}, "ground_state": {"method": "r²SCAN+rVV10", "program": "dft", "energy_above_hull_meV_per_atom": 79, "magnetic_order": "none"}, "notes_on_the_results": {"notes": ["The parameters are for atoms at rest. Velocities are for the γ ray of 77.3 keV. The splitting has the sign of eQVzz, for the ground level's tabulated quadrupole moment Q of +547 mb (Stone, IAEA, INDC(NDS)-0833, 2021).", "At Au the isomer shift comes out as −2.53 mm/s.", "By Löwdin's projections in the DFT code, Au's d orbitals hold 9.76 electrons, and dxy + dx²−y² − (dxz + dyz)/2 − dz² is −0.03, with z along the axis of Vzz. These counts move charge from anions to cations, so they compare only between sites with like neighbours, and to about 0.03 electron. A positive imbalance makes Vzz more positive, but uneven p orbitals, which aren't counted, often outweigh it.", "The isomer shift is against a source in Pt, from the density at the nucleus by a straight line that is fitted to the measured shifts of 12 sites. It misses those by nearly a fifth of their range, so the shift isn't given as a value.", "The remaining notes are on the crystal's structure and ground state.", "At its size, the gap in r²SCAN+rVV10 is typically 20 to 40% too narrow, by our tests, and can be under half the real one."]}, "run_times": {"this_property": ["r²SCAN+rVV10 single point with electric field gradients (8 atoms, 192 k-points): 34 s on 4 vCPUs (Intel Xeon).", "r²SCAN+rVV10 single point (8 atoms, 192 k-points): 13 s on 4 vCPUs (AMD EPYC).", "Together these used 3.1 vCPU-minutes."]}}